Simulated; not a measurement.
{"formula": "Ba2NH", "space_group": "R-3m", "property": "point defect", "of": {"defect": "Na on Ba's site"}, "method": {"name": "r²SCAN supercell at one k-point, searched from several starting structures in PBEsol, corrected for its size, and set against HSE06's band edges", "program": "VASP 6.6.1, with our DFT code for the band edges and the permittivity, and pydefect 0.10.1 for the correction", "known_error": "Twenty-four acceptors' levels were 0.26 eV from measured ones on average, and mostly too deep; formation energies were 0.5 eV off for Schottky and Frenkel pairs, nearly all in halides, and a like calculation of neutral oxygen vacancies was 0.8 eV off."}, "notes": ["Charges from +3 to −1 were calculated, in a supercell of 48 atoms whose images lie 10.8 Å apart. There, at one mean-value k-point, away from Γ, VASP relaxed 20 defect structures with PBEsol, and then, with r²SCAN, the best at each charge that the defect held. A relaxation stops, often at its first step in the second functional, once it is predicted to gain under 4 meV more in the first or 8 meV in the second, and that gain is counted. One that runs out of steps may have up to 50 meV left. The size correction (after Kumagai and Oba) uses a static permittivity of 15 to 105 by axis.", "Each charge's spin was chosen at a k-point that splits degenerate levels, and in PBEsol unless another came close there, so a higher one may be the true one. Only the nearest neighbours are listed, so longer bonds may be left out.", "The remaining notes are on the crystal's structure and ground state.", "A real form can lie above another if it is made at high pressure or temperature. DFT can also misrank two forms, as r²SCAN puts rutile above anatase, and hcp Co above bcc.", "The gap in r²SCAN is typically 20 to 30% too narrow, by our tests."], "caution": "Some of these results are doubtful; see the notes after them.", "structure": {"cell": {"a": 4.008, "c": 20.714}, "sites": [["Ba", "6c", 0, 0, 0.2609], ["N", "3a", 0, 0, 0], ["H", "3b", 0, 0, 0.5]], "relaxed_in": "r²SCAN", "starting_structure": "a measured one from the Crystallography Open Database"}, "values": {"host_band_gap_eV": 1.98, "stable_charges": [2, -1], "further_charges_may_be_stable": true, "transition_levels": [{"charges": "+2/-1", "above_valence_band_eV": 1.07, "below_conduction_band_eV": 0.91}], "formation_energy_with_fermi_level_at_valence_band_top_eV": {"+2": -1.17, "+1": 0.02, "0": 1.29, "-1": 2.04}, "formation_energy_with_fermi_level_in_mid_gap_eV": 0.81, "growth_for_these_energies": {"favours_the_defect": "most", "chemical_potentials_from_elements_at_0_K_eV": {"Na": 0.0, "Ba": -0.46}, "in_equilibrium_with": ["N₂ gas at 1000 K and 1 bar", "elemental Na", "solid BaH₂ from the Materials Project"]}, "unpaired_electrons": {"+2": 1, "-1": 0}, "capture_of_a_carrier": {"charge_before": 0, "captures": "electron", "zero_phonon_line_eV": 1.23, "relaxation_energy_eV": 1.31, "mean_phonon_energy_meV": null, "huang_rhys_factor": null, "classical_barrier_to_nonradiative_capture_eV": null, "emission_peak_if_radiative_eV": null, "emission_width_at_300_K_eV": null}}, "ground_state": {"method": "r²SCAN", "program": "our DFT code", "energy_above_hull_meV_per_atom": 13, "magnetic_order": "none"}, "notes_on_the_results": {"notes": ["Aligned by the mean electrostatic potential, HSE06's valence-band top lies 0.47 eV below r²SCAN's, and its conduction-band bottom 0.20 eV above r²SCAN's, whose gap is 1.31 eV with the supercell's settings. Unless it is said below, a deep level stays put while those edges move, so its depth changes by that edge's shift.", "The level (+2/−1) takes more than one electron at once (negative U), and there the charge +1 lies 0.12 eV higher and 0 lies 0.32 eV higher.", "At a charge of −1, it has 3 N at 2.74 Å and 3 H at 3.23 to 3.26 Å, where Ba had 3 N at 2.76 Å and 3 H at 3.03 Å, and lies 0.3 Å off the site. At a charge of +2, with one unpaired electron and 72% of the atoms' spin on two N, it has 2 N at 2.30 to 2.82 Å and 2 H at 2.45 to 2.61 Å, where Ba had 3 N at 2.76 Å and 3 H at 3.03 Å (of which 1 N is now 3.53 Å away and 1 H is now 3.35 Å away), and lies 0.5 Å off the site, and one N atom has moved 3.4 Å off its site, and two N have formed a bond of 1.24 Å. At a charge of +3, with two unpaired electrons and 79% of the atoms' spin on two N, it has 3 H at 2.36 to 3.16 Å and 3 N at 2.40 to 2.99 Å, where Ba had 3 N at 2.76 Å and 3 H at 3.03 Å, and lies 0.6 Å off the site, and one N atom has moved 2.5 Å off its site, and two N have formed a bond of 1.25 Å.", "At a charge of 0 the defect can capture an electron from the conduction-band bottom, which frees 1.23 eV. The atoms then rearrange, by 15.3 amu^½ Å in mass-weighted distance, and give 1.31 eV to phonons, which is more than that, so it gives off no light. Of that relaxation, 0.23 eV is the correction for the cell's size, mostly for the ions' polarisation beyond it. The motion and its forces are only those within the cell. An atom moves by 1.5 Å or more, so that distance is too long if a like site lies nearer. By the forces that set off that motion, the phonons' mean energy is 19 meV, and so the Huang–Rhys factor is 68. The two states' parabolas cross 0.00 eV up, which is the classical barrier to capture without light. Any error in HSE06's gap passes into these energies. This capture is at the level (0/−1), 0.75 eV above the valence-band top and 1.23 eV below the conduction-band bottom. That isn't among the levels above, since the state at a charge of 0 misses being stable by 0.32 eV where it comes nearest. In that state, with one unpaired electron and 80% of the atoms' spin on five Ba, it has 2 N at 2.24 to 2.62 Å and 2 H at 2.65 to 2.83 Å, where Ba had 3 N at 2.76 Å and 3 H at 3.03 Å (of which 1 N is now 3.54 Å away and 1 H is now 3.53 Å away), and lies 0.4 Å off the site, and one N atom has moved 3.4 Å off its site, and two N have formed a bond of 1.31 Å. One pair of parabolas doesn't describe so long a move, so the phonons' energy, the Huang–Rhys factor and the barrier can't be trusted. In our tests in GaN, this method's emission peaks were 0.15 to 0.9 eV too low.", "The spin isn't settled, since with no unpaired electrons the charge of +3 lies only about 0.12 eV higher than with two.", "At a charge of +3 the last hole lies on the host, is repelled by the defect, and is bound by less than the valence-band top moves from r²SCAN to HSE06, so that charge isn't counted. Whether a charge more positive than +2 is stable isn't known, since that turns on an energy that this method can't give.", "These numbers aren't settled, and are only for information. With the Fermi level at the valence-band top, the formation energy came out at −1.62 eV at a charge of +3. Counted from the valence-band top, the runs put the level (+3/+2) at 0.45 eV.", "H₂ and N₂ are taken as no richer than at 1000 K and 1 bar, and all else is at 0 K. With the Fermi level less than 0.59 eV above the valence-band top its energy is below zero, so it would form until it had pushed the Fermi level back.", "The remaining notes are on the crystal's structure and ground state.", "The crystal lies 13 meV per atom above another structure of this formula, one from OQMD in space group P-3m1."]}, "run_times": {"this_property": ["Our DFT code, r²SCAN single point, 2 runs (4 atoms): 6 s (108 k-points) and 7 s (400 k-points) on 4 vCPUs (AMD EPYC).", "Our DFT code, HSE06 single point with band energies (4 atoms, 196 k-points, bands at 5 k-points): 43 s on 16 vCPUs (AMD EPYC).", "Our DFT code, r²SCAN single point with band energies (4 atoms, 196 k-points, bands at 4 k-points): 6 s on 4 vCPUs (AMD EPYC).", "Our DFT code, r²SCAN DFPT Γ-point phonons, permittivity and Born charges with their ground state (4 atoms, 196 k-points, further k-points of its own for the field's response): 27 s on 4 vCPUs (AMD EPYC).", "Our DFT code, r²SCAN DFPT Γ-point phonons with their ground state (4 atoms, 784 k-points): 12 s on 16 vCPUs (AMD EPYC).", "pydefect, finite-size charge corrections, 24 runs: 2 to 5 s each on 4 vCPUs (AMD EPYC), summing to 58 s.", "Its runs, timed or not, include those on the perfect crystal, and any on an element, but not those behind its hull of competing phases."]}}